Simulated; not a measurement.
{"step": "Al(N(CH3)2)3F* → Al(N(CH3)2)3* + F*", "face": "RhAl(110)", "about": "Part of a network of reactions for the thermal atomic layer deposition of RhAl on itself. The slab was cut from the crystal at rev-vdW-DF2's lattice (a = 2.990 Å), and is 6.4 Å thick, with its lowest 50% of atoms held and Al and Rh outermost. In rev-vdW-DF2 it had the lowest surface energy of 8 endings of 5 low-index faces that aren't polar, each in its smallest cell, at chemical potentials midway between those of the film's equilibria with its two neighbouring solids. In rev-vdW-DF2's tests of this slab with Cl, CO and an adatom, a finer k-mesh than the energies' moved an energy of adsorption by up to 0.04 eV (2.3%), a wider cell (where the site was the same) by 0.009 eV (0.5%), and more held layers by 0.06 eV (3.7%), where the percentages are of those energies' mean size.", "method": "Plane-wave PAW DFT in our DFT code. rev-vdW-DF2 made the structures and vibrations, from starts that learned potentials proposed, and r²SCAN+rVV10, optB88-vdW and RPBE are single points on those structures. optB88-vdW is close kin to rev-vdW-DF2, so their agreement shows little, and RPBE has no dispersion, so it binds large fragments too weakly. A star marks what is adsorbed. Each fragment is alone in its cell on a clean face, where a film that grows is crowded and rough. Energies are electronic, with no zero-point energy unless they say so. The slab is Al56Rh56, with its lowest 56 atoms held, in a cell of 1.77 nm² by 25 Å, with a dipole correction. Its k-mesh is 2×2 shifted for structures and 2×2 shifted for energies, which are extrapolated from a Gaussian smearing of 0.2 eV. Each energy had a search for lower electronic states. rev-vdW-DF2's also tested for a magnet, and the other methods have spin only where it found one. Wavenumbers are with the slab held still, so by the reduced mass the stretch of a bond to one of its atoms is too low, by up to about half where that atom is much the lighter. Reactants and products are each at their lowest found, and apart, from runs that aren't among those timed here. For a metal complex that any cycle doses, a whole silane, H2, O2, O3 and N2O, that is only among the forms in which it lands from the gas. Atoms count as bonded within 1.22 times the sum of their covalent radii plus 0.1 Å, and hollows of different stacking aren't told apart.", "search": "The learned potential PET-MAD began 18 scans and 40 guesses with the bonds half made, and refined the lowest, which it also tried at 24 other places. Another learned potential climbed from 32 copies of the lowest tops. DFT tried 2 of the lowest paths, and a lower one may exist. Moves between sites and conformers are taken to be faster than the step. One calculator jumped between all these structures, which is the likely cause of any warning on its trajectory's energy.", "known_errors": ["Against 15 barriers of small molecules on Ru, Rh, Ir and NiAl, derived from measurements (three are those of functionals that match molecular beams, one of them RPBE), the mean absolute error was 0.41 eV (46% of the mean size) in rev-vdW-DF2, 0.50 (55%) in r²SCAN+rVV10, 0.35 (39%) in optB88-vdW and 0.16 (18%) in RPBE. On average rev-vdW-DF2 put the 7 from the gas 0.56 eV (77%) too low, the 5 splittings on the surface 0.29 eV (31%) too low and the 3 recombinations 0.28 eV (22%) too high. In rev-vdW-DF2, 29 differences between them of over 0.2 eV (0.87 on average) were 58% off, and 86% had the right sign. So rev-vdW-DF2 missed our pass mark (0.2 eV and 25%, with differences under 50% off and 85% right in sign). RPBE met it. Trends between faces are barely tested. No measured case had a halogen, a precursor or a large ligand, or was on Mo or a silicide.", "In all 26 whole reactions that were checked against tabulated enthalpies (of metal halides, carbonyls and RuO₄), all four methods put the way from the gaseous precursor to the film too far uphill, by a mean 1.6 to 1.9 eV a molecule (47% to 57% of the mean size). Their spread doesn't show this error, and how it's shared among the steps is unknown.", "A random 162 steps were searched again on PET-MAD alone, about three times as hard and from another seed. In rev-vdW-DF2 its top was over 0.1 eV lower (about 14% of a typical barrier) in 24, and that much higher in 11. Only 10 of the lower ones were converged saddles that lead to the products, and those were at most 0.5 eV lower.", "As a test of the program alone, VASP made r²SCAN+rVV10 single points on the same structures for 1099 steps of smaller fragments without spin. Its barriers differed from our DFT code's by a mean 0.004 eV (0.6% of their mean size), and by at most 0.03."], "outcome": "The top is a saddle that was converged on DFT's forces, with a negative curvature along its mode. DFT relaxations from its two sides gave the structures before and after it. Those could stop at 0.05 eV/Å, so either may be a shelf and no true minimum.", "top_above_the_reactants_eV": {"rev-vdW-DF2": 0.94, "r²SCAN+rVV10": 1.08, "optB88-vdW": 0.91, "RPBE": 0.61, "range": "0.47 eV, 53% of their mean size (0.17 eV without RPBE)"}, "reaction_energy_eV": {"rev-vdW-DF2": 0.41, "r²SCAN+rVV10": 0.59, "optB88-vdW": 0.34, "RPBE": -0.16, "range": "0.75 eV, 200% of their mean size (0.25 eV without RPBE)", "signs": "differ, but only by RPBE's"}, "rates": {"about": "By transition-state theory, at kT/h over the highest in free energy of the top and the two sides, with no tunnelling, diffusion or count of equivalent paths. Where two fragments meet, a constant is per site, and is to be multiplied by both coverages. The adsorbate's atoms vibrate harmonically on a rigid slab, with imaginary modes and those under 50 cm⁻¹ raised to that, which understates the entropy of what is loosely bound.", "°C": [200, 300, 400], "forward": {"rev-vdW-DF2_zero_point_change_to_the_top_eV": -0.1, "rev-vdW-DF2_prefactor_over_the_top_at_300_°C_per_s": "5.0e+13", "log10_rate_constant_per_s": {"rev-vdW-DF2": [4.6, 6.3, 7.4], "r²SCAN+rVV10": [3.2, 5.1, 6.5], "optB88-vdW": [4.9, 6.5, 7.7], "RPBE": [8.2, 9.2, 9.9], "range": [5.0, 4.1, 3.4], "range_without_RPBE": [1.7, 1.4, 1.2]}}, "backward": {"rev-vdW-DF2_zero_point_change_to_the_top_eV": 0.0, "rev-vdW-DF2_prefactor_over_the_top_at_300_°C_per_s": "7.6e+11", "log10_rate_constant_per_s": {"rev-vdW-DF2": [6.2, 7.2, 7.9], "r²SCAN+rVV10": [6.7, 7.6, 8.3], "optB88-vdW": [5.8, 6.8, 7.6], "RPBE": [3.6, 5.1, 6.1], "range": [3.1, 2.5, 2.2], "range_without_RPBE": [0.9, 0.8, 0.7]}}}, "in_rev-vdW-DF2": {"apart": {"Al(N(CH3)2)3F*": "Al to 2 Al and 1 Rh; N to 1 Rh; N to 1 Al (×2)", "Al(N(CH3)2)3*": "Al to 2 Al and 1 Rh; N to 1 Al (×2)", "F*": "F to 1 Al"}, "along_the_path": {"before": {"eV_against_the_top_on_the_structures_mesh": -0.66, "parting_Al1–F29_Å": 1.72, "bonded": "N to 1 Al (×2)"}, "top": {"eV_against_the_top_on_the_structures_mesh": 0.0, "parting_Al1–F29_Å": 1.95, "bonded": "Al to 2 Al and 1 Rh; N to 1 Al (×2); F to 1 Al"}, "after": {"eV_against_the_top_on_the_structures_mesh": -0.52, "parting_Al1–F29_Å": 3.87, "bonded": "Al to 2 Al and 1 Rh; N to 1 Al (×2); F to 1 Al"}}, "at_the_top": {"bonds_to_the_slab_Å": {"Al1–Rh(s)": [2.8], "Al1–Al(s)": [3.06, 3.14], "N15–Al(s)": [2.06], "N24–Al(s)": [2.02], "F29–Al(s)": [1.98]}, "own_bonds_Å": {"Al1–N6": 1.83, "C2–N6": 1.45, "N6–C7": 1.45, "Al1–N15": 1.96, "C11–N15": 1.49, "N15–C16": 1.48, "Al1–N24": 2.05, "C20–N24": 1.48, "N24–C25": 1.49, "Al1–F29": 1.95}, "bader_charge_e": -1.01, "bader_charges_e": {"Al1": 2.39, "C2": 0.36, "N6": -1.36, "C7": 0.35, "C11": 0.27, "N15": -1.47, "C16": 0.29, "C20": 0.27, "N24": -1.45, "C25": 0.28, "F29": -0.93}, "work_function_eV": {"clean": 5.02, "with_it": 4.43}, "d_band_centre_of_the_bonded_atoms_when_clean_eV": -1.62, "largest_move_of_a_slab_atom_Å": 0.34, "wavenumbers_cm-1": "84i 52 56 61 72 94 98 143 155 157 185 196 198 210 211 217 227 237 259 261 298 300 311 314 326 362 387 404 441 463 493 530 587 863 875 969 999 1006 1055 1058 1063 1072 1080 1082 1120 1123 1129 1152 1178 1187 1241 1361 1370 1383 1387 1392 1396 1405 1414 1416 1419 1425 1430 1432 1443 1444 1453 1456 1469 2755 2791 2810 2831 2853 2862 2894 2901 2911 2918 2950 2955 2959 2967 3000 3026 3029 3054", "structure_Å": "Al1 0.00 0.00 2.50; C2 0.19 0.28 5.37; H3 -0.20 -0.39 6.16; H4 1.05 0.82 5.81; H5 -0.59 1.03 5.16; N6 0.54 -0.47 4.18; C7 1.50 -1.51 4.51; H8 1.09 -2.22 5.26; H9 2.42 -1.08 4.96; H10 1.80 -2.08 3.63; C11 -2.48 -1.24 2.68; H12 -2.19 -1.50 3.72; H13 -2.08 -2.04 2.02; H14 -3.58 -1.25 2.61; N15 -1.95 0.09 2.31; C16 -2.71 1.09 3.10; H17 -2.45 2.11 2.81; H18 -3.79 0.96 2.90; H19 -2.54 0.95 4.19; C20 2.10 1.86 2.71; H21 2.58 2.85 2.62; H22 2.66 1.14 2.06; H23 2.22 1.51 3.75; N24 0.67 1.92 2.32; C25 0.08 3.02 3.12; H26 -0.95 3.23 2.79; H27 0.09 2.80 4.20; H28 0.65 3.95 2.95; F29 0.32 -1.82 1.88; Al(s) 0.41 2.24 0.34; Al(s) -2.05 0.52 0.30; Rh(s) 0.41 -0.28 -0.25; Al(s) 0.44 -2.88 0.22"}}, "notes": ["Whatever has over nine atoms other than H is in a wider cell than the rest. Each energy is taken against its own cell's clean slab."], "run_times": ["a search for a fragment's poses with the learned potential PET-MAD (141 atoms): 1,414 s on 16 vCPUs (Intel Xeon).", "a search for a step's saddles with the learned potential PET-MAD (141 atoms): 3,415 s on 16 vCPUs (AMD EPYC).", "rev-vdW-DF2 search for a saddle and its ends in our DFT code, with the learned potential PET-MAD choosing the steps, 2 runs (141 atoms): 536 to 1,218 s each on 16 vCPUs (AMD EPYC).", "rev-vdW-DF2 relaxation of a slab in our DFT code (112 atoms): 67 s on 16 vCPUs (AMD EPYC).", "rev-vdW-DF2 single point on a slab in our DFT code, with a search for lower electronic states, 3 runs (112 to 141 atoms): 44 to 580 s each on 16 vCPUs (AMD EPYC, Intel Xeon).", "r²SCAN+rVV10 single point on a slab in our DFT code, with a search for lower electronic states, 2 runs (112 to 141 atoms): 199 to 207 s each on 16 vCPUs (AMD EPYC).", "optB88-vdW single point on a slab in our DFT code, with a search for lower electronic states, 2 runs (112 to 141 atoms): 58 s each on 16 vCPUs (AMD EPYC).", "RPBE single point on a slab in our DFT code, with a search for lower electronic states, 2 runs (112 to 141 atoms): 45 to 89 s each on 16 vCPUs (AMD EPYC, Intel Xeon).", "searches for saddles and their ends with a learned potential, and not DFT (141 atoms): 24 s on one shared H100.", "rev-vdW-DF2 force constants of an adsorbate by finite differences in our DFT code, 5 runs (141 atoms): 1,001 to 3,323 s each on 16 vCPUs (AMD EPYC, Intel Xeon)."]}